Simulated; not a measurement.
{"formula": "MgAgZn", "space_group": "P-6m2", "property": "optical response and colour of a metal", "method": {"name": "r²SCAN", "program": "dft", "known_error": "In our tests on 21 metals, its reflectance near 633 nm missed the measured one by 4 percentage points in the median, but by 19 to 28 in copper, TiN and AuAl₂, and in an earlier test by 38 in VN."}, "notes": ["The spectrum is that of independent particles, without local fields or spin–orbit coupling. The free electrons' damping isn't calculated, but taken as 0.1 eV. The transitions between bands are smeared by 0.1 eV, and their lifetimes, which would smooth peaks and dips, are left out.", "A reflectance is a flat surface's at normal incidence, and the colour is that of its mirror reflection in daylight. They and ε are means over polarisations. The film is free-standing and has that mean ε, and the sunlight is AM1.5G. The sphere is far smaller than the wavelength, and a value for a range is a mean over photon energy. The dip is the lowest clear local minimum from 390 to 750 nm, and its place is only rough.", "r²SCAN puts the filled d bands of Ag too high, so any transitions from them begin too low, in a true metal by some tenths of an eV.", "The lowest plasmon is taken as the first energy at which ε₁ rises through zero with an ε₂ under 2, or under 5 if that zero is sharp. The strongest peak of energy loss can lie far higher. Over 8 eV ε₁ often grazes zero, so the plasmon can be many eV wide, and another zero could have counted. Its energy hasn't been tested against measurement."], "caution": "The crystal's structure or ground state is in some doubt; see the notes after the results.", "structure": {"cell": {"a": 4.504, "c": 2.954}, "sites": [["Mg", "1a", 0, 0, 0], ["Ag", "1d", "1/3", "2/3", 0.5], ["Zn", "1f", "2/3", "1/3", 0.5]], "relaxed_in": "r²SCAN", "starting_structure": "a calculated one from the Alexandria database"}, "values": {"unscreened_plasma_energy_of_free_electrons_eV": 7.59, "least_unscreened_plasma_energy_over_polarisations_eV": 6.79, "polarisation_of_plasmon_and_onset": "across c", "lowest_plasmon_eV": 10.5, "interband_onset_eV": null, "reflectance_percent": {"450 nm": 75, "550 nm": 69, "633 nm": 69, "650 nm": 74}, "permittivity_at_633_nm": {"ε1": -15, "ε2": 12}, "dip_in_reflectance": {"wavelength_nm": 610, "reflectance_percent": 65}, "interband_ε2": {"0.5 eV": 55, "0.75 eV": 55, "1 eV": 45, "1.25 eV": 35, "1.5 eV": 25, "2 eV": 12, "3 eV": 8.9, "5 eV": 1.8}, "plasmonic_quality_−ε1/ε2_at_633_nm": 1.3, "colour_CIELAB": {"L*": 86, "a*": 0, "b*": -5, "C*": 5}, "sunlight_absorbed_by_an_opaque_piece_percent": 21, "daylight_through_a_10_nm_film_percent": 24, "width_of_hyperbolic_range_eV": 0.0, "absorption_of_a_small_sphere_in_water_um2_per_um3": {"400 to 700 nm": 11, "700 to 1350 nm": 2.1}, "mean_interband_ε2_from_800_to_2500_nm": 43}, "ground_state": {"method": "r²SCAN", "program": "dft", "energy_above_hull_meV_per_atom": 49, "magnetic_order": "none"}, "notes_on_the_results": {"notes": ["The free electrons' plasma energy is 7.59 eV (8.0 across c and 6.8 along c). The plasmon is given for light polarised across c, where the crystal conducts best. With the transitions between bands, the lowest plasmon lies at 10.50 eV, where that polarisation's ε₁ rises through zero and ε₂, with the free electrons' part, is 1.0.", "Up to 8 eV, the mean ε₂ of the transitions between bands has local peaks of 54 at 0.6 eV and 16 at 2.4 eV. For light polarised across c, the ε₂ of the transitions between bands is already over 1 at 0.3 eV, the lowest energy that is looked at, so no onset is given. A clear window, in which it stays under 1 just above the plasmon, is looked for only where the plasmon lies under 5 eV.", "At 633 nm, by axis, ε is −6.6 + 10i across c and −33 + 15i along c. Depending on the polarisation, it reflects 60% across c and 87% along c, a contrast of 28 points by the unrounded values.", "Between 0.5 and 5 eV, a small sphere of it in water absorbs with its most prominent peak at 1.96 eV, where its cross-section for each volume is 13 μm² per μm³ and ε is −6.6 + 10i for the polarisation that absorbs most. By 5 eV that cross-section has risen further, to 285. The sphere's plasmon needs ε₁ near −3.5 and a small ε₂.", "The remaining notes are on the crystal's structure and ground state.", "Another structure of this formula, one built by analogy with a form of MgCuZn, in space group Imma, lies 49 meV per atom below the crystal."]}, "run_times": {"this_property": ["r²SCAN single point with independent-particle optics (3 atoms, 1,500 k-points, 38 bands, k·p interpolation between the k-points): 30 s on 4 vCPUs (Intel Xeon)."]}}